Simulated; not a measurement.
{"formula": "GaTaO4", "space_group": "P2/c", "property": "Seebeck coefficient against doping and temperature", "of": {"carriers": "holes"}, "method": {"name": "Boltzmann equation at a constant relaxation time, on r²SCAN's bands with spin–orbit coupling", "program": "The DFT code and BoltzTraP2 26.3.1", "known_error": "In our only tests with gaps over 1 eV in r²SCAN, on three oxides and TiCoSb, whose gaps reach 2.2 eV, it fell short of all 14 measured coefficients, typically by a third."}, "notes": ["BoltzTraP2 interpolated the bands from 476 k-points that symmetry leaves distinct, and misses further points near the edges by about 2 meV.", "Each mass is that of one parabolic band with as many holes and the same conductivity or Seebeck coefficient.", "The values without an axis are for grains of all orientations side by side. In so low a symmetry the axes are the conductivity's principal ones, which are found anew at each doping and temperature.", "While one sign of carrier conducts, the coefficient depends on how the relaxation time changes with energy, and not on its length. The second set of values has scattering in proportion to the density of states, which in doped crystals missed measurements by more, nearly always falling short, and sometimes had the wrong sign.", "Doping only moves the Fermi level in the static crystal's bands, which is crude at 10²¹ per cm³. Phonon drag and polarons are left out, and whether the crystal can be so doped or so heated isn't calculated.", "The remaining notes are on the crystal's structure and ground state.", "In a wide-gap oxide of Ti, V, Nb, Ta, Mo or W, the gap in r²SCAN is typically 0 to 15% below the measured edge of absorption, by our tests."], "caution": "Some of these results are doubtful; see the notes after them.", "values": {"net_doping_per_cm3": [1e+18, 1e+19, 1e+20, 1e+21], "seebeck_coefficient_microvolt_per_K": {"300 K": [762, 564, 368, 186], "600 K": [848, 649, 451, 256], "900 K": [883, 685, 487, 289]}, "seebeck_coefficient_with_scattering_by_density_of_states_microvolt_per_K": {"300 K": [668, 470, 276, 108], "600 K": [791, 593, 396, 208], "900 K": [852, 654, 456, 262]}, "seebeck_coefficient_by_axis_microvolt_per_K": {"best conducting": {"300 K": [760, 562, 366, 186], "600 K": [850, 651, 453, 258], "900 K": [885, 686, 488, 290]}, "second": {"300 K": [764, 566, 369, 187], "600 K": [849, 651, 453, 258], "900 K": [884, 686, 488, 290]}, "third": {"300 K": [763, 565, 369, 187], "600 K": [839, 641, 443, 246], "900 K": [878, 680, 482, 284]}}, "conductivity_over_relaxation_time_1e18_per_ohm_m_s": {"300 K": [0.01, 0.1, 1.0, 9.2], "600 K": [0.0072, 0.072, 0.72, 6.8], "900 K": [0.0057, 0.057, 0.57, 5.5]}, "conductivity_over_relaxation_time_by_axis_1e18_per_ohm_m_s": {"best conducting": {"300 K": [0.015, 0.15, 1.5, 13], "600 K": [0.01, 0.1, 1.0, 9.8], "900 K": [0.0083, 0.083, 0.83, 8.0]}, "second": {"300 K": [0.01, 0.1, 1.0, 9.0], "600 K": [0.0071, 0.071, 0.7, 6.7], "900 K": [0.0057, 0.057, 0.56, 5.5]}, "third": {"300 K": [0.0062, 0.062, 0.62, 5.6], "600 K": [0.0042, 0.042, 0.42, 3.9], "900 K": [0.0032, 0.032, 0.32, 3.1]}}, "fermi_level_below_the_valence_band_top_eV": {"300 K": [-0.16, -0.1, -0.04, 0.03], "600 K": [-0.39, -0.27, -0.15, -0.03], "900 K": [-0.64, -0.46, -0.28, -0.1]}, "conductivity_mass_in_electron_masses": {"300 K": [2.7, 2.7, 2.7, 3.1], "600 K": [3.9, 3.9, 3.9, 4.1], "900 K": [4.9, 4.9, 4.9, 5.1]}, "seebeck_mass_in_electron_masses": {"300 K": [8.0, 8.0, 8.1, 8.5], "600 K": [7.8, 7.8, 7.8, 7.7], "900 K": [6.8, 6.8, 6.8, 6.7]}, "highest_power_factor_over_relaxation_time_1e10_W_per_m_K2_s": {"300 K": 32, "600 K": 45, "900 K": 46}, "doping_at_that_power_factor_per_cm3": {"300 K": 1e+21, "600 K": 1e+21, "900 K": 1e+21}, "seebeck_coefficient_at_that_power_factor_microvolt_per_K": {"300 K": 186, "600 K": 256, "900 K": 289}, "gap_of_these_bands_eV": 4.08}, "structure": {"cell": {"a": 4.595, "b": 5.574, "c": 4.966, "beta": 90.53}, "sites": [["Ga", "2e", 0, 0.1617, 0.25], ["Ta", "2f", 0.5, 0.6797, 0.25], ["O", "4g", 0.229, 0.1139, 0.9207], ["O", "4g", 0.2718, 0.386, 0.4194]], "relaxed_in": "r²SCAN", "starting_structure": "a calculated one from the Materials Cloud three-dimensional crystals database, as copied in the data set Massive Atomic Diversity"}, "ground_state": {"method": "r²SCAN", "program": "dft", "energy_above_hull_meV_per_atom": 0, "magnetic_order": "none"}, "notes_on_the_results": {"notes": ["The bands have a gap of 4.08 eV, against a gap of 4.09 eV without spin–orbit coupling.", "Within 0.3 eV of their top, the valence bands have maxima at a point near k = (0.35, 0, −0.1) (2 valleys), at Γ (one valley, 0.01 eV lower), at a point near k = (0.31, 0, 0.18) (2 valleys, 0.03 eV lower), at a point near k = (0.27, 0.5, 0.43) (2 valleys, 0.03 eV lower) and further off at other points. Here k is in the reciprocal axes of the conventional cell. Valleys with a barrier of under 15 meV between them count as one.", "The highest power factor is sought among the dopings of 10¹⁷ to 10²¹ per cm³ that give the coefficient the carriers' own sign, and leave the Fermi level within 0.5 eV of the gap. At 300, 600 and 900 K it is still rising at one of those limits."]}, "run_times": {"this_property": ["r²SCAN+SOC single point with band energies, 3 runs (12 atoms, 72 k-points): from 30 s (bands at 123 k-points) to 62 s (bands at 300 k-points) on 16 vCPUs (AMD EPYC), summing to 2.3 min.", "BoltzTraP2, band interpolation and Boltzmann transport (12 atoms, 12 bands, 476 irreducible k-points): 9 s on 4 vCPUs (Intel Xeon).", "BoltzTraP2, band interpolation and search for valleys (12 atoms, 12 bands, 476 irreducible k-points): 5 s on 4 vCPUs (Intel Xeon).", "Together these used 38 vCPU-minutes."]}}